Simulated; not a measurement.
{"material": "amorphous Al₀.₇Mg₀.₃O₁.₃₅ on monolayer WSe₂", "family": "amorphous insulators on monolayer channels", "design": {"channel": "WSe2", "host": "Al", "guest": "Mg", "share": 0.3, "nitrogen": 0}, "what": "one cell of amorphous Al₀.₇Mg₀.₃O₁.₃₅", "formula": "Al38Mg16O73", "method": "Quenched from the melt with the learned potential PET-MAD, which also gave the vibrations, and relaxed with its cell in r²SCAN (our DFT code). The gap with vibrations is from one snapshot, so its difference from the gap at rest is noisy. A gap is at Γ. It passes over one filled level for every 20 anions, and up to as many empty ones that are spread over fewer than ten atoms. Our DFT code is version 0.2.0, and VASP is version 6.6.1, in our patched build r10. PET-MAD gives forces in two ways, as the gradient of its energy and by a quicker direct prediction, which needn't agree with it. This cell was quenched with the gradient, and the glasses in the method's own check against measurements with the direct forces. The optical permittivity is from r²SCAN in VASP.", "check_against_measurements": {"summary": "This method failed its check, against 20 barriers for holes by photoemission on MoS₂ and WS₂ of one or more layers. A change of insulator was 1.31 eV off (root mean square), where 0.5 was allowed and predicting no change gives 1.28. The values were 1.0 eV off, and the worst, one each of TiO₂ and ZnO, 2.5 eV. Three changes of channel on silica were 0.95 eV off, against 0.57. Six conduction edges by internal photoemission were from 0.4 eV too low to 1.4 eV too high. These figures are from before hydrogen was tethered to the anions in the melt. The channel's gap, which the barrier for electrons subtracts, is unchecked, as are the density, the permittivity and the bonds.", "properties": {}}, "caveats": ["By our own rule, a cell is partly crystallised if its cations' strongest Bragg peak is over half a perfect crystal's. Glassy ones have 0.15 to 0.4 of it, and some lie between.", "The hybrid's gaps of these glasses can miss those of real films by about 2 eV either way. Silica's is 9.9 eV against a measured 8.9 (Afanas'ev and Stesmans, 2000)."], "quench_ps": 14.1, "partly_crystallised": false, "density_g_cm3": 2.947, "optical_permittivity_zz": 2.704, "gap_ev": {"r2scan": 4.08, "hse06": 5.131, "dielectric_dependent_pbe0": 7.053, "dielectric_dependent_pbe0_with_vibrations": 6.686}, "cations": {"Al": {"anions_around": 4.368, "median_bond_angstrom": 1.79}, "Mg": {"anions_around": 4.75, "median_bond_angstrom": 2.054}}, "largest_force_left_ev_angstrom": 0.019, "structure_from_learned_potential": {"lattice_angstrom": [[11.323, 0.0, 0.0], [0.0, 11.323, 0.0], [0.0, 0.0, 11.323]], "sites_fractional": [["Mg", 0.372, 0.2698, 0.6704], ["O", 0.9526, 0.4114, 0.2825], ["Mg", 0.7157, 0.2031, 0.4344], ["O", 0.741, 0.2611, 0.0432], ["Al", 0.0918, 0.6014, 0.5222], ["Mg", 0.2264, 0.3555, 0.4538], ["Mg", 0.0379, 0.1019, 0.5071], ["Al", 0.6245, 0.212, 0.7008], ["Al", 0.6613, 0.0258, 0.305], ["O", 0.9759, 0.6286, 0.8878], ["O", 0.9477, 0.1869, 0.9401], ["O", 0.7833, 0.8146, 0.1028], ["Al", 0.9341, 0.0438, 0.2531], ["Al", 0.6328, 0.7672, 0.4161], ["O", 0.2344, 0.9471, 0.1626], ["Al", 0.992, 0.4807, 0.9025], ["O", 0.3354, 0.6929, 0.0856], ["Mg", 0.7936, 0.0974, 0.916], ["O", 0.2711, 0.4115, 0.6158], ["Al", 0.6572, 0.8971, 0.0604], ["O", 0.7212, 0.9469, 0.6743], ["O", 0.968, 0.1299, 0.68], ["O", 0.3963, 0.5704, 0.2813], ["Al", 0.6093, 0.9748, 0.5688], ["O", 0.5709, 0.3928, 0.2099], ["O", 0.5606, 0.3539, 0.6677], ["Al", 0.8418, 0.6397, 0.5601], ["O", 0.9494, 0.9925, 0.1042], ["O", 0.0658, 0.3858, 0.796], ["O", 0.5723, 0.1584, 0.3356], ["O", 0.2037, 0.5289, 0.9105], ["Al", 0.2561, 0.0118, 0.0131], ["Al", 0.706, 0.3674, 0.9051], ["O", 0.1577, 0.9992, 0.5888], ["O", 0.7181, 0.5593, 0.6058], ["O", 0.5936, 0.7622, 0.5768], ["Al", 0.8951, 0.3, 0.0428], ["Al", 0.2924, 0.2287, 0.1659], ["O", 0.9226, 0.9636, 0.525], ["O", 0.1277, 0.5967, 0.6767], ["O", 0.6516, 0.6847, 0.2793], ["O", 0.4353, 0.2377, 0.0983], ["Al", 0.0461, 0.2802, 0.28], ["O", 0.3837, 0.0571, 0.9436], ["Mg", 0.3725, 0.5546, 0.552], ["Mg", 0.4883, 0.7034, 0.2057], ["O", 0.6468, 0.131, 0.5712], ["O", 0.1015, 0.8181, 0.7717], ["Al", 0.9275, 0.8333, 0.44], ["O", 0.3237, 0.1288, 0.2784], ["Al", 0.741, 0.8746, 0.8122], ["O", 0.0014, 0.4294, 0.0572], ["Al", 0.1079, 0.8519, 0.9215], ["O", 0.8595, 0.3958, 0.9035], ["Al", 0.8766, 0.9957, 0.6693], ["Al", 0.4172, 0.0211, 0.7926], ["O", 0.7541, 0.3529, 0.4901], ["O", 0.801, 0.1005, 0.3188], ["O", 0.5067, 0.1511, 0.7763], ["O", 0.6683, 0.7352, 0.8202], ["O", 0.3593, 0.3755, 0.8153], ["O", 0.6983, 0.5736, 0.0565], ["O", 0.3459, 0.445, 0.0749], ["Al", 0.3354, 0.8078, 0.4026], ["Al", 0.4864, 0.3878, 0.0826], ["O", 0.8904, 0.725, 0.6764], ["O", 0.8819, 0.949, 0.8199], ["Al", 0.2176, 0.0185, 0.2989], ["Mg", 0.1587, 0.8272, 0.6033], ["O", 0.3524, 0.1814, 0.5151], ["O", 0.0684, 0.7929, 0.065], ["O", 0.0551, 0.7507, 0.4875], ["Mg", 0.4172, 0.7945, 0.9481], ["Mg", 0.9155, 0.3925, 0.4489], ["O", 0.9367, 0.8852, 0.2931], ["Al", 0.6396, 0.4356, 0.5542], ["Al", 0.3301, 0.5716, 0.9887], ["Al", 0.4957, 0.4666, 0.8033], ["O", 0.3798, 0.3393, 0.3545], ["O", 0.2568, 0.8547, 0.9695], ["O", 0.2386, 0.753, 0.2886], ["O", 0.526, 0.4902, 0.4666], ["Mg", 0.1752, 0.4303, 0.0787], ["O", 0.4789, 0.7931, 0.3577], ["O", 0.9057, 0.656, 0.1914], ["Al", 0.6231, 0.6341, 0.9388], ["Al", 0.4825, 0.4514, 0.3245], ["O", 0.951, 0.5386, 0.5169], ["Al", 0.4235, 0.1941, 0.3782], ["Al", 0.2188, 0.7919, 0.1286], ["O", 0.6513, 0.5096, 0.8297], ["O", 0.6292, 0.0149, 0.1573], ["O", 0.0744, 0.0806, 0.3241], ["Mg", 0.1227, 0.0585, 0.7508], ["O", 0.7999, 0.7422, 0.451], ["O", 0.478, 0.5886, 0.6914], ["O", 0.4353, 0.8677, 0.7986], ["O", 0.1946, 0.1544, 0.065], ["O", 0.2898, 0.955, 0.42], ["O", 0.3097, 0.7411, 0.5438], ["O", 0.5593, 0.7762, 0.0455], ["O", 0.1826, 0.3243, 0.221], ["O", 0.1398, 0.5648, 0.1835], ["Al", 0.6254, 0.6506, 0.6903], ["Al", 0.9351, 0.824, 0.1458], ["Al", 0.3106, 0.0393, 0.5665], ["O", 0.6804, 0.9655, 0.9253], ["Al", 0.2447, 0.5954, 0.2907], ["O", 0.0567, 0.2775, 0.4414], ["O", 0.2004, 0.5362, 0.4294], ["O", 0.2939, 0.0989, 0.7249], ["O", 0.7412, 0.2358, 0.8005], ["O", 0.4534, 0.9708, 0.5986], ["O", 0.4652, 0.5951, 0.9178], ["O", 0.9685, 0.2065, 0.1617], ["Al", 0.0158, 0.6862, 0.7549], ["Al", 0.9895, 0.5283, 0.1884], ["O", 0.6511, 0.9304, 0.4225], ["Mg", 0.4285, 0.2257, 0.9173], ["Al", 0.0389, 0.1056, 0.037], ["Mg", 0.6098, 0.2047, 0.1553], ["Al", 0.7512, 0.6681, 0.1642], ["Al", 0.205, 0.4566, 0.7596], ["Mg", 0.9297, 0.2694, 0.7828], ["Mg", 0.4378, 0.7951, 0.6474], ["O", 0.5495, 0.3586, 0.9417], ["O", 0.1123, 0.0117, 0.9242]]}, "structure_after_r2scan": {"lattice_angstrom": [[11.076, 0.165, 0.225], [0.165, 11.486, -0.096], [0.225, -0.096, 11.446]], "sites_fractional": [["Mg", 0.3593, 0.2639, 0.674], ["O", 0.9477, 0.4142, 0.2854], ["Mg", 0.7213, 0.2036, 0.4364], ["O", 0.7422, 0.2618, 0.0447], ["Al", 0.0903, 0.6067, 0.5279], ["Mg", 0.2223, 0.3591, 0.4619], ["Mg", 0.0369, 0.1086, 0.5055], ["Al", 0.631, 0.2123, 0.7012], ["Al", 0.6603, 0.0285, 0.3035], ["O", 0.9575, 0.6234, 0.8917], ["O", 0.9569, 0.1782, 0.9358], ["O", 0.7863, 0.8194, 0.1124], ["Al", 0.938, 0.0337, 0.261], ["Al", 0.6268, 0.7691, 0.4106], ["O", 0.2459, 0.9441, 0.1642], ["Al", 0.9863, 0.4795, 0.9089], ["O", 0.3382, 0.6851, 0.0958], ["Mg", 0.8068, 0.0827, 0.9021], ["O", 0.27, 0.4147, 0.6198], ["Al", 0.6634, 0.9027, 0.0594], ["O", 0.7131, 0.9298, 0.6682], ["O", 0.9505, 0.1529, 0.6598], ["O", 0.4016, 0.5698, 0.2828], ["Al", 0.61, 0.9712, 0.5654], ["O", 0.5706, 0.3849, 0.2076], ["O", 0.5675, 0.3506, 0.6652], ["Al", 0.8389, 0.652, 0.5701], ["O", 0.9552, 0.9904, 0.112], ["O", 0.0733, 0.3902, 0.8044], ["O", 0.5707, 0.1592, 0.3494], ["O", 0.2119, 0.5451, 0.906], ["Al", 0.2658, 0.0038, 0.012], ["Al", 0.7078, 0.3498, 0.9089], ["O", 0.1442, 0.9957, 0.5998], ["O", 0.7135, 0.5675, 0.606], ["O", 0.5776, 0.7629, 0.5679], ["Al", 0.8992, 0.2953, 0.0412], ["Al", 0.2914, 0.2174, 0.1625], ["O", 0.9113, 0.9785, 0.5114], ["O", 0.1214, 0.6019, 0.6792], ["O", 0.654, 0.6829, 0.2803], ["O", 0.4356, 0.235, 0.0968], ["Al", 0.0447, 0.2841, 0.2758], ["O", 0.3901, 0.0575, 0.937], ["Mg", 0.3696, 0.5516, 0.5532], ["Mg", 0.4887, 0.7069, 0.2042], ["O", 0.6877, 0.1195, 0.5826], ["O", 0.0965, 0.8111, 0.7851], ["Al", 0.9218, 0.8403, 0.4428], ["O", 0.3258, 0.1295, 0.2795], ["Al", 0.7696, 0.853, 0.788], ["O", 0.0011, 0.4311, 0.0587], ["Al", 0.1255, 0.8435, 0.9291], ["O", 0.8627, 0.3854, 0.907], ["Al", 0.8426, 0.0316, 0.6436], ["Al", 0.4123, 0.0255, 0.7843], ["O", 0.7555, 0.3528, 0.4903], ["O", 0.8013, 0.0994, 0.3177], ["O", 0.5034, 0.1527, 0.7639], ["O", 0.6605, 0.7255, 0.8111], ["O", 0.3596, 0.3734, 0.8145], ["O", 0.6996, 0.5866, 0.0501], ["O", 0.3498, 0.45, 0.0675], ["Al", 0.3249, 0.8101, 0.4036], ["Al", 0.4856, 0.3816, 0.0835], ["O", 0.8749, 0.7357, 0.6987], ["O", 0.8935, 0.9725, 0.7798], ["Al", 0.222, 0.0189, 0.2982], ["Mg", 0.146, 0.8279, 0.6124], ["O", 0.3326, 0.1839, 0.5154], ["O", 0.0787, 0.7875, 0.0688], ["O", 0.0417, 0.7539, 0.5019], ["Mg", 0.4442, 0.7957, 0.9346], ["Mg", 0.9169, 0.4006, 0.4528], ["O", 0.9435, 0.879, 0.2958], ["Al", 0.6408, 0.441, 0.5562], ["Al", 0.3378, 0.5773, 0.9877], ["Al", 0.5015, 0.456, 0.7987], ["O", 0.3786, 0.3428, 0.3633], ["O", 0.2751, 0.8478, 0.9721], ["O", 0.2317, 0.7532, 0.2932], ["O", 0.5281, 0.4889, 0.4657], ["Mg", 0.1797, 0.4323, 0.0803], ["O", 0.4726, 0.7952, 0.3578], ["O", 0.9065, 0.657, 0.1892], ["Al", 0.6418, 0.611, 0.9172], ["Al", 0.4841, 0.4493, 0.3265], ["O", 0.9484, 0.5447, 0.5267], ["Al", 0.4153, 0.1973, 0.3822], ["Al", 0.2281, 0.7923, 0.1339], ["O", 0.6631, 0.4837, 0.8281], ["O", 0.6383, 0.0266, 0.1546], ["O", 0.0743, 0.0806, 0.3238], ["Mg", 0.0718, 0.036, 0.76], ["O", 0.7962, 0.749, 0.4608], ["O", 0.4761, 0.5748, 0.6907], ["O", 0.4327, 0.8733, 0.7874], ["O", 0.198, 0.142, 0.0672], ["O", 0.2812, 0.9583, 0.4232], ["O", 0.299, 0.7476, 0.5447], ["O", 0.5473, 0.8055, 0.0658], ["O", 0.1845, 0.3217, 0.2119], ["O", 0.1389, 0.5581, 0.1935], ["Al", 0.6059, 0.6609, 0.6787], ["Al", 0.9401, 0.8195, 0.1501], ["Al", 0.2963, 0.0442, 0.5714], ["O", 0.7139, 0.939, 0.9183], ["Al", 0.2462, 0.5964, 0.2915], ["O", 0.0581, 0.2823, 0.4351], ["O", 0.2032, 0.5412, 0.4337], ["O", 0.284, 0.1009, 0.7253], ["O", 0.7412, 0.2248, 0.8058], ["O", 0.4507, 0.9831, 0.5919], ["O", 0.477, 0.5982, 0.9142], ["O", 0.9724, 0.212, 0.1562], ["Al", 0.0096, 0.6848, 0.7664], ["Al", 0.9866, 0.5266, 0.1926], ["O", 0.6478, 0.9306, 0.4167], ["Mg", 0.428, 0.2242, 0.9155], ["Al", 0.0418, 0.101, 0.0415], ["Mg", 0.616, 0.2064, 0.1591], ["Al", 0.7512, 0.6747, 0.1591], ["Al", 0.2118, 0.4608, 0.7668], ["Mg", 0.9395, 0.2737, 0.7827], ["Mg", 0.4233, 0.8154, 0.6344], ["O", 0.5472, 0.3508, 0.9405], ["O", 0.1168, 0.9991, 0.9306]]}, "run_times": ["r²SCAN and HSE06 on the channel in our DFT code, 2 runs (3 to 12 atoms): 24 to 45 s each on 16 vCPUs (AMD EPYC, Intel Xeon).", "melt and quench of the film with PET-MAD, 16 runs (160 atoms): 1,743 to 3,403 s each on 4 vCPUs (AMD EPYC, Intel Xeon).", "relaxation of the sheet on the film with PET-MAD and D3, 16 runs (196 atoms): 512 to 1,258 s each on 4 vCPUs (AMD EPYC).", "r²SCAN+rVV10 relaxation of the stack in our DFT code, 16 runs (196 atoms): 67 to 188 s each on 16 vCPUs (AMD EPYC, Intel Xeon).", "melt, quench and vibrations of the glass with PET-MAD, on its energy's gradient, 6 runs (127 atoms): 3,859 to 5,765 s each on 4 vCPUs (AMD EPYC).", "r²SCAN relaxation of the glass in our DFT code, 6 runs (127 atoms): 131 to 364 s each on 16 vCPUs (AMD EPYC, Intel Xeon).", "levels of the glass in our DFT code, once with HSE06 and twice with dielectric-dependent PBE0, 6 runs (127 atoms): 166 to 451 s each on 16 vCPUs (AMD EPYC, Intel Xeon)."]}